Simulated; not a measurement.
{"formula": "K6ZnO4", "space_group": "P6_3mc", "property": "refractive index and optical absorption", "method": {"name": "r²SCAN by independent particles, moved to HSE06's gap, without excitons, local fields, phonons or spin–orbit coupling", "program": "dft", "known_error": "In our tests on 54 crystals with direct gaps over 1.2 eV, it missed the refractive index measured below the gap by 3% on average, while Abbe numbers were about a quarter too high, and absorption near the edge was often only half the measured."}, "notes": ["The onsets share the error of HSE06's gap. In our tests on 31 oxides and halides of Zn, Cd, Ga, In, Ge, Sn or Sb, HSE06's gap was nearly always narrower than the measured one, by 0.55 eV on average.", "The remaining notes are on the crystal's structure and ground state.", "The gap of an oxide of Zn, Cd, In or tetravalent Sn in r²SCAN is often half the real one."], "values": {"refractive_index_at_long_wavelengths": 1.74, "electronic_permittivity": 3.04, "refractive_index_at_589_nm": 1.8, "refractive_index_at_589_nm_by_polarisation": {"across c": 1.81, "along c": 1.79}, "birefringence_at_long_wavelengths": 0.008, "birefringence_at_589_nm": 0.016, "abbe_number": 14, "onset_of_direct_absorption_at_1_per_μm_eV": 3.08, "onset_above_band_gap_eV": 0.05, "onset_of_direct_absorption_at_10_per_μm_eV": 3.62, "direct_absorption_at_589_nm_per_μm": 0, "efficiency_of_an_ideal_solar_cell_0.5_μm_thick_by_direct_absorption_percent": 3.7}, "structure": {"cell": {"a": 8.417, "c": 6.551}, "sites": [["K", "6c", 0.1456, 0.8544, 0], ["K", "6c", 0.465, 0.535, 0.3274], ["Zn", "2b", "1/3", "2/3", 0.7172], ["O", "2b", "1/3", "2/3", 0.0247], ["O", "6c", 0.2002, 0.7998, 0.6174]], "relaxed_in": "r²SCAN", "starting_structure": "a calculated one from the Alexandria database"}, "ground_state": {"method": "r²SCAN", "program": "dft", "energy_above_hull_meV_per_atom": 0, "magnetic_order": "none"}, "notes_on_the_results": {"notes": ["Every transition is moved up by 0.93 eV, which makes the least direct gap 3.05 eV, as in HSE06. That is also its band gap, to within 0.02 eV.", "The transition across r²SCAN's least direct gap, at Γ, is weak: its Kane energy 2|p|²/m is 0.65 eV, as a mean over polarisations (0.00 across c and 2.0 along c). The first transition at that point whose mean Kane energy is 1 eV or more lies 0.06 eV higher.", "The polarisations' onsets lie close together: their spread, from where one reaches 1 per μm to where all do, is 0.06 eV.", "Up to 10 eV, the mean ε₂, smoothed by 0.1 eV, has peaks of 1.3 at 3.9 eV, 2.5 at 7.0 eV and 2.9 at 8.9 eV.", "Sunlight (AM1.5G) offers 1.7 mA/cm² above the band gap of 3.04 eV, of which a film 500 nm thick on a mirror, with no reflection at its front, absorbs 1.5. With only the radiative loss of a perfect absorber with that gap, a film's efficiency would be 3.7%."]}, "run_times": {"this_property": ["HSE06 single point with band energies (22 atoms, 36 k-points, bands at 4 k-points): 1.8 min on 16 vCPUs (Intel Xeon).", "r²SCAN single point with independent-particle optics (22 atoms, 80 k-points, 170 bands, k·p interpolation between the k-points): 88 s on 4 vCPUs (Intel Xeon).", "r²SCAN single point with independent-particle optics (22 atoms, 80 k-points, 1 k-point for the optics, 35 empty bands): 44 s on 4 vCPUs (Intel Xeon).", "Together these used 37 vCPU-minutes."]}}